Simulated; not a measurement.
{"formula": "CuFeF6", "space_group": "R-3", "property": "magnetic ground state among collinear orders", "method": {"name": "r²SCAN+U (U = 3 eV on Cu and 2.5 eV on Fe)", "program": "dft", "known_error": "On oxides and halides with a U in our tests, it told rightly whether a magnet has a net moment or is an antiferromagnet in 158 of 184, missed measured ordered moments by 0.3 μB on average, and gave an order to 10 of 11 that really have none. Its competing phases and elements may have used one too. Put on one zero, their energies agreed within 0.13 meV per atom in nine of ten, but about one magnetic run in fifty ended in another state."}, "notes": ["The moments are spins alone, and a site's is that within a sphere whose radius is about 0.4 of its atom's shortest bond.", "In our tests on five chlorides and bromides, the gap in r²SCAN with a U was up to 1.5 eV too narrow. We have tested no fluoride, whose gap may be several eV too narrow.", "Where Cu is beyond divalent, the gap and the moments can be false: r²SCAN with a U gave both to LaCuO₃, whose films are paramagnetic metals (Wang et al., arXiv:2504.07369, 2025)."], "caution": "Some of these results are doubtful; see the notes after them.", "structure": {"cell": {"a": 4.989, "c": 13.208}, "sites": [["Cu", "3a", 0, 0, 0], ["Fe", "3b", 0, 0, 0.5], ["F", "18f", 0.0037, 0.3858, 0.7494]], "relaxed_in": "r²SCAN+U (U = 3 eV on Cu and 2.5 eV on Fe)", "starting_structure": "a calculated one from the Alexandria database"}, "values": {"magnetic_order": "ferrimagnetic", "kind_of_order_is_decided_in_this_method": true, "net_moment_μB_per_formula_unit": 3.0, "magnetisation_T": 0.37, "site_moments_μB": {"Cu": -1.2, "Fe": 4.02}, "list_of_orders": [{"order": "the ground state's order (spins opposed in all of the Cu–Fe pairs at 3.58 Å and none of the Cu–Cu pairs at 4.88 Å)", "energy_meV_per_magnetic_atom": -162}, {"order": "spins opposed in 2/3 of the Cu–Fe pairs at 3.58 Å and 2/3 of the Cu–Cu pairs at 4.88 Å", "energy_meV_per_magnetic_atom": -109}, {"order": "spins opposed in half of the Cu–Fe pairs at 3.58 Å and none of the Cu–Cu pairs at 4.88 Å", "energy_meV_per_magnetic_atom": -86}, {"order": "parallel spins", "energy_meV_per_magnetic_atom": 0}]}, "ground_state": {"method": "r²SCAN+U", "program": "dft", "energy_above_hull_meV_per_atom": 0}, "notes_on_the_results": {"notes": ["By their coarse meshes of k-points, the list's energies can be several meV off.", "Spins are opposed in all of the Cu–Fe pairs at 3.63 Å and in none of the Cu–Cu pairs at 4.99 Å. The pairs that F bridges at over 140° are Cu–F–Fe at 3.63 Å (145°), all opposed.", "This is the lowest state found from seven collinear starts. The list's distances and energies, per Cu or Fe atom, are from rougher runs with fewer k-points, on the structure relaxed from parallel spins. With the two compared states relaxed and with the full k-points, this state lies 187 meV per Cu or Fe atom below parallel spins. The list leaves out further states, from −86 up."]}}